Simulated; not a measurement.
{"formula": "C18H16Cl2", "space_group": "P-1", "property": "refractive index and optical absorption", "method": {"name": "r²SCAN+rVV10 by independent particles, moved to HSE06's gap, without excitons, local fields, phonons or spin–orbit coupling", "program": "dft", "known_error": "In our tests on three crystals of molecules or rare-gas atoms the refractive index was 6 to 9% too high, partly because their relaxed cells are denser than the measured ones."}, "notes": ["Local fields, which are strong in a molecule or a molecular ion, would lower the index most along its bonds, and can halve the birefringence.", "The onsets rest on HSE06's gap, which is too narrow in such crystals, and leave out excitons, which lower a real edge and so take back much of that error, or reverse it. In our two tests, that gap lay 0.3 and 0.4 eV above the measured edge of absorption.", "Coordinates of k are in the reciprocal axes of the conventional cell.", "The remaining notes are on the crystal's structure and ground state.", "In a crystal of molecules, the gap in r²SCAN+rVV10 was typically 35 to 45% narrower than by G₀W₀ in our tests."], "structure": {"cell": {"a": 5.59, "b": 8.131, "c": 8.251, "alpha": 69.98, "beta": 81.96, "gamma": 83.56}, "sites": [["C", "2i", 0.0774, 0.2381, 0.3428], ["C", "2i", 0.0751, 0.4165, 0.3166], ["C", "2i", 0.0932, 0.2725, 0.8059], ["C", "2i", 0.1058, 0.467, 0.769], ["C", "2i", 0.104, 0.8261, 0.7136], ["C", "2i", 0.2864, 0.5323, 0.8256], ["C", "2i", 0.2865, 0.711, 0.7972], ["C", "2i", 0.3281, 0.1661, 0.8321], ["C", "2i", 0.3882, 0.0523, 0.9847], ["H", "2i", 0.0311, 0.7794, 0.0764], ["H", "2i", 0.0138, 0.2547, 0.6994], ["H", "2i", 0.1039, 0.9655, 0.6914], ["H", "2i", 0.2158, 0.4658, 0.3624], ["H", "2i", 0.2211, 0.1494, 0.4073], ["H", "2i", 0.2518, 0.041, 0.0948], ["H", "2i", 0.4288, 0.4431, 0.8916], ["H", "2i", 0.4296, 0.7607, 0.84], ["Cl", "2i", 0.4699, 0.7999, 0.3562]], "relaxed_in": "r²SCAN+rVV10", "starting_structure": "a measured one from the Crystallography Open Database"}, "values": {"refractive_index_at_long_wavelengths": 1.84, "electronic_permittivity": 3.37, "refractive_index_at_589_nm": 1.9, "refractive_index_at_589_nm_by_polarisation": {"at 46° from c": 1.7, "at 34° from b": 1.85, "at 58° from c": 2.11}, "birefringence_at_long_wavelengths": 0.333, "birefringence_at_589_nm": 0.409, "abbe_number": 18, "onset_of_direct_absorption_at_1_per_μm_eV": 4.16, "onset_above_band_gap_eV": 0.12, "onset_of_direct_absorption_at_10_per_μm_eV": 4.16, "direct_absorption_at_589_nm_per_μm": 0, "efficiency_of_an_ideal_solar_cell_0.5_μm_thick_by_direct_absorption_percent": 0.0}, "ground_state": {"method": "r²SCAN+rVV10", "program": "dft", "energy_above_hull_meV_per_atom": 159, "magnetic_order": "none"}, "notes_on_the_results": {"notes": ["Every transition is moved up by 0.79 eV, which makes the least direct gap 4.16 eV, as in HSE06. The band gap in HSE06 is 4.05 eV, and without phonons nothing is absorbed between the two.", "The transition across r²SCAN+rVV10's least direct gap, at the zone-boundary point k = (0.5, 0.5, 0), is allowed: its Kane energy 2|p|²/m is 2.08 eV, as a mean over polarisations.", "Some polarisation reaches 1 per μm at 4.16 eV, and at 5.02 eV all of them do, a spread of 0.85 eV. The first polarisation lies at 47° from c and the last at 43° from c, 68° apart.", "Up to 11 eV, the mean ε₂, smoothed by 0.1 eV, has peaks of 6.2 at 4.3 eV, 7.9 at 6.0 eV and 1.5 at 8.9 eV."]}, "run_times": {"this_property": ["HSE06 single point with band energies (36 atoms, 18 k-points, bands at 7 k-points): 17 s on 16 vCPUs (AMD EPYC).", "r²SCAN+rVV10 single point with independent-particle optics (36 atoms, 45 k-points, 137 bands, k·p interpolation between the k-points): 25 s on 16 vCPUs (AMD EPYC).", "r²SCAN+rVV10 single point with independent-particle optics (36 atoms, 45 k-points, 1 k-point for the optics, 51 empty bands): 16 s on 16 vCPUs (AMD EPYC).", "Together these used 15 vCPU-minutes."]}}